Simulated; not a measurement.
{"material": "R-3c AlF₃(01-12) on Fm-3m TaN(100)", "what": "A dielectric film's permittivity, and the inverse capacitance of its ideal interface, calculated in r²SCAN+rVV10", "check_against_measurements": "The interface capacitance from this method failed its check against measurements, so it is only an ideal, abrupt interface's and shouldn't be taken for a real device's. On six measured capacitors it did worse than guessing, being about 60 m²/F too low for two of amorphous Al₂O₃, for which sapphire stood in, and from 7 too low to 9 too high for the others. The permittivities were far better than guessing, but also missed the bars that were set beforehand: the static one through a few crystals with soft modes, and the electronic one narrowly.", "cell": {"method": "Both lattices are from r²SCAN+rVV10 in VASP, and the electrode is strained to fit the film. This is the pair's smallest fit, whose faces needn't be those that would grow. The learned potential PET-MAD, with D3's dispersion, relaxed 32 placings and chose the endings and how the two lie. r²SCAN+rVV10 in our DFT code then relaxed the stack to 0.01 eV/Å, within any symmetry that it nearly had, and with the electrode's last 3 Å held where that potential left it. The DFT runs have no spin. It wasn't searched for unstable modes, and nothing tests whether the two would react.", "film": {"bulk_lattice_lengths_A": [4.795, 4.795, 12.48], "atoms": 112, "thickness_between_outer_atoms_A": 24.1, "plane_at_the_interface_before_relaxing": "2 F"}, "electrode": {"bulk_lattice_lengths_A": [4.389, 4.389, 4.389], "atoms": 50, "thickness_between_outer_atoms_A": 10.1, "plane_at_the_interface_before_relaxing": "5 Ta and 5 N", "strain_in_the_plane": "+1.8% and −2.3%"}, "shortest_distance_across": "2.01 Å, from the electrode's Ta to the film's F"}, "definitions": "The permittivity is along the film's normal. For a film of thickness t, 1/C per area is t/(ε ε₀) plus this one interface's inverse capacitance, and a capacitor's other interface adds its own. t counts from where the film would begin if all its atoms had the density of its middle, and each Å by which that plane is moved into the film adds 11.29/ε m²/F. A negative value only means that the film acts thinner than t. The added oxide thickness is the same quantity in Å of SiO₂. The electrode's imperfect screening is included. A small part of that, the Fermi level's rise within its bands, was worked out from its levels outside the program. Here t counts from 0.49 Å above the electrode's highest atom. Our DFT code's own output counts t from the input's dielectric_boundary, midway between the two sides, and lacks that small part, so it prints another value.", "with_relaxed_ions": {"method": "r²SCAN+rVV10, on 4×4 k-points with 0.15 eV of Gaussian smearing. A charged sheet over the film draws in 3×10¹² electrons per cm², and the values come from a straight line through the potential's change in the film. The ions relax in its field, at 0 K, with the film free along its normal and in shear but clamped in its plane. Constant forces cancel those that the first relaxation left.", "program": "Our DFT code (PAW, 500 eV)", "known_error": "The permittivity was a median of 4% from measurements at room temperature, on 39 crystals, but four of the five measured above 30 came out 18 to 110% too high. The inverse capacitance failed its check, and in trials on about 40 stacks a thicker film, a tighter relaxation or an electrode's finer k-mesh moved it by up to 0.8 m²/F, but for one that then fell into another structure.", "errors_from_the_lines_bend_and_any_leak_alone": {"permittivity": 0.03, "inverse_capacitance_m2_per_F": 0.2}, "static_permittivity": 4.87, "inverse_interface_capacitance_m2_per_F": -2.6, "added_oxide_thickness_A": -0.9}, "with_frozen_ions": {"method": "r²SCAN+rVV10, on 4×4 k-points with 0.15 eV of Gaussian smearing. A charged sheet over the film draws in 3×10¹² electrons per cm², and the values come from a straight line through the potential's change in the film. The ions are frozen.", "program": "Our DFT code (PAW, 500 eV)", "known_error": "The permittivity was 5% too high on average, against 36 measured crystals. This inverse capacitance wasn't compared with measurements. A k-mesh twice as fine moved it by up to 0.3 m²/F on ten electrodes. VASP repeated it within 0.5 on five of the six stacks that had a value in both codes.", "errors_from_the_lines_bend_and_any_leak_alone": {"permittivity": 0.003, "inverse_capacitance_m2_per_F": 0.1}, "electronic_permittivity": 1.98, "inverse_interface_capacitance_m2_per_F": -0.2, "added_oxide_thickness_A": -0.1}, "bulk_crystal": {"method": "The dielectric response of the film's bulk crystal in r²SCAN+rVV10, along the film's normal, at 0 K and in a fixed cell", "program": "our DFT code", "known_error": "Against measurements, the electronic value was 5% too high on average (41 crystals). The static one was a median of 5% off (43), but up to 60% too high where a mode is soft, and over three times too high in rutile.", "pressure_at_this_lattice_GPa": 0.3, "static_permittivity": 4.84, "electronic_permittivity": 1.98}, "structure": {"about": "As relaxed above. The first 112 atoms are the film's.", "cell_in_the_plane_A": [[4.795, 4.997], [-4.795, 4.997]], "symbols": "F F F Al Al F F F F F F Al Al F F F F F F Al Al F F F F F F Al Al F F F F F F Al Al F F F F F F Al Al F F F F F F Al Al F F F F F F Al Al F F F F F F Al Al F F F F F F Al Al F F F F F F Al Al F F F F F F Al Al F F F F F F Al Al F F F F F F Al Al F F F Ta N Ta N Ta N Ta N Ta N Ta N Ta N Ta N Ta N Ta N Ta N Ta N Ta N Ta N Ta N Ta N Ta N Ta N Ta N Ta N Ta N Ta N Ta N Ta N Ta N", "positions_A": "1.67 2.97 40.90; 3.66 3.95 39.53; -1.53 6.40 39.57; 2.18 2.88 39.32; -0.25 5.36 38.98; 0.79 1.77 38.84; -3.59 4.37 38.83; -0.78 5.28 37.33; 2.63 2.78 37.48; 1.20 1.20 36.04; 0.72 3.71 36.04; -0.23 5.18 35.63; 2.17 2.68 35.73; 3.12 4.16 35.31; -1.19 6.67 35.32; 1.68 2.58 33.97; 0.27 0.09 33.93; 3.60 3.50 32.57; -1.68 5.99 32.57; 2.16 2.48 32.23; -0.24 4.98 32.20; 0.71 1.47 31.86; 1.21 3.96 31.86; -0.73 4.87 30.48; 2.64 2.38 30.49; 1.22 0.79 29.11; 0.72 3.29 29.10; -0.23 4.78 28.74; 2.16 2.28 28.76; 3.11 3.77 28.41; -1.18 6.27 28.40; 1.69 2.17 27.02; -4.60 4.75 27.02; -1.18 8.11 25.65; -1.66 5.59 25.62; 2.18 2.09 25.29; -0.21 4.59 25.26; 0.74 1.08 24.90; 1.24 3.58 24.93; -0.66 4.49 23.52; -2.10 6.99 23.55; -3.47 5.38 22.09; 0.80 2.93 22.15; -0.15 4.42 21.76; 2.24 1.92 21.83; 3.15 3.44 21.45; -1.10 5.92 21.45; 1.76 1.78 20.08; -4.91 4.86 19.93; -1.07 7.89 18.84; -1.54 5.20 18.76; -2.40 6.74 18.45; -0.10 -0.74 18.17; 1.01 0.72 17.67; 1.46 3.20 18.04; -1.58 6.68 16.89; -3.12 2.97 40.90; -1.14 3.95 39.53; -1.53 1.40 39.57; -2.61 2.88 39.33; -0.25 0.36 38.98; 0.79 6.77 38.84; 1.20 4.37 38.83; -0.79 0.28 37.34; -2.16 2.78 37.48; 1.20 6.19 36.04; -4.08 3.71 36.04; -0.24 0.18 35.63; -2.63 2.68 35.74; -1.68 4.16 35.31; -1.19 1.68 35.32; -3.12 2.58 33.98; 0.27 5.08 33.93; -1.19 3.50 32.58; -1.68 0.99 32.58; -2.64 2.48 32.24; -0.24 -0.02 32.21; 0.71 6.47 31.87; -3.59 3.96 31.87; -0.72 -0.13 30.49; -2.16 2.39 30.50; 1.21 5.79 29.12; -4.08 3.30 29.08; -0.24 -0.21 28.75; -2.63 2.28 28.78; -1.68 3.77 28.40; -1.18 1.28 28.44; 1.72 7.12 27.04; 0.26 4.68 27.01; -1.14 3.08 25.63; 3.13 5.60 25.47; -2.63 2.11 25.31; -0.21 -0.41 25.27; 0.72 6.09 24.95; -3.53 3.62 25.11; 4.31 4.28 23.52; -2.31 2.23 23.56; 1.25 5.47 22.21; 0.79 7.95 21.67; -0.18 -0.54 21.73; -2.55 1.93 21.83; -1.58 3.39 21.40; -1.06 0.98 21.90; 2.17 6.39 20.12; 0.37 4.32 20.05; -0.96 2.68 18.70; 3.24 5.35 17.85; 2.28 6.84 18.45; -0.07 4.22 18.20; 0.83 5.84 18.10; -3.48 3.34 18.78; -2.56 2.54 16.85; -0.10 3.85 6.35; -1.06 1.86 6.00; -1.06 1.88 8.27; -0.10 3.89 8.50; -0.11 3.92 10.75; -0.99 1.97 10.44; -1.06 1.69 12.72; -0.21 3.68 12.93; -0.07 4.04 15.10; -1.08 1.78 14.91; 1.82 7.85 6.35; 0.86 5.85 6.00; 0.86 5.88 8.27; 1.82 7.88 8.50; 1.85 7.76 10.73; 0.84 5.87 10.52; 0.73 5.77 12.84; 1.79 7.85 12.84; 1.64 7.86 14.96; 0.87 5.83 15.11; -3.93 5.85 6.35; -0.10 8.85 6.00; -0.10 8.88 8.27; -3.94 5.89 8.50; -3.90 5.97 10.76; -0.09 8.84 10.64; -0.13 8.95 12.99; 0.93 0.85 13.01; -4.02 5.62 15.07; -0.13 8.89 16.12; 2.78 4.85 6.35; 1.82 2.86 6.00; 1.82 2.88 8.27; 2.78 4.89 8.50; 2.85 5.01 10.78; 1.86 3.00 10.47; 1.68 2.82 12.72; 2.64 4.77 12.99; 2.95 4.76 15.07; 1.75 2.90 14.96; -1.06 6.85 6.35; -2.02 4.85 6.00; -2.02 4.88 8.27; -1.06 6.88 8.50; -1.14 6.78 10.76; -2.09 4.78 10.50; -1.90 4.92 12.76; -1.11 7.00 12.90; -1.02 7.06 15.00; -2.02 4.84 14.98"}, "run_times": ["structure search with the learned potential PET-MAD and D3 (162 atoms): 645 s on 16 vCPUs (AMD EPYC).", "r²SCAN+rVV10 relaxation of the stack in our DFT code (162 atoms): 666 s on 32 vCPUs (AMD EPYC).", "r²SCAN+rVV10 gating of the stack with frozen ions in our DFT code (162 atoms): 829 s on 16 vCPUs (AMD EPYC).", "r²SCAN+rVV10 gating of the stack with relaxed ions in our DFT code (162 atoms): 1,253 s on 32 vCPUs (AMD EPYC).", "r²SCAN+rVV10 dielectric response of the bulk crystal in our DFT code (8 atoms): 24 s on 16 vCPUs (AMD EPYC)."]}